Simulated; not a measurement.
{"title": "A matched pair for the selective deposition of W: WF₆, with aniline as the inhibitor, on W(110) and on SiO₂", "precursor": "WF₆ [tungsten hexafluoride]", "inhibitor": "aniline", "co-reactant": "H₂ [hydrogen]", "series": ["Selective deposition: each precursor, after aniline, on two surfaces. The first is bare W(110), and the second is amorphous SiO₂ with 4.1 OH per nm²", "Selective deposition: WF₆ [tungsten hexafluoride], after each inhibitor, on two surfaces. The first is bare W(110), and the second is amorphous SiO₂ with 4.1 OH per nm²"], "method": "Plane-wave PAW DFT, on periodic slabs. Learned potentials quenched any glass and proposed the poses and paths, and r²SCAN+rVV10 refined the lowest, so it gives the structures, bond lengths and charges. The other functionals' energies are single points on those structures, with hybrids only where the slab has a gap. A lower pose or path may exist, and only a few sorts of first reaction were searched. On a layer those were up to three sorts at what is left of the surface, and one attack on the inhibitor.", "known_errors": "Such calculations failed our test of whether they predict a measured selectivity. A kinetic rule, which we fixed beforehand, turned their energies into a call of growth on one surface, on the other, or with no selectivity. It was right for 22 of 50 published cases (44%), where always saying “no selectivity” is right for 25. Of the 25 selective cases it got 6 and had 3 backwards, and it called 9 of the other 25 selective. Where all the functionals agreed it was right for 19 of 38. On 24 further cases it got 11, as does that same guess. This tests the slabs, the energies and that rule together, and says nothing of any one energy's accuracy. The simpler comparisons of rates that are given here weren't tested themselves, and neither they nor the methods' agreement should be read as a forecast of whether or where a film grows. Each surface is one small, ideal patch, which is taken to stay as it is. A rate is that of the most reactive site that was found, however scarce, so a face with few such sites can seem as reactive as one with many. Steps, grain boundaries, dirt, later reactions, the precursor's decomposition in the gas and the growth of nuclei are left out, so a ratio of first steps' rates isn't a film's selectivity. This method's transition states missed our check against measurements: r²SCAN+rVV10 put 18 of 19, mostly of small molecules on silicon and metals, lower against the gas than experiments do, and was off by 0.38 eV on average (76% of their mean size, or 3.7 decades in a rate at 250 °C), and rev-vdW-DF2 by 0.30 eV (59%). A second check judged r²SCAN+rVV10's mean errors by pass marks that we fixed beforehand. Its measurements are mostly of small molecules, and its desorptions mostly of weakly bound ones, near 200 K. The 55 free-energy barriers to desorption from metals were 22% off, mostly too high, which passes, but is no better than guessing one value for all (rev-vdW-DF2 was 30% off, mostly too low, and misses). Without Au and Ag r²SCAN+rVV10's error is 32%, which would miss. The 31 on bare oxides and graphite were 18% off, which passes (rev-vdW-DF2 was 29% off, and misses). The 20 prefactors of desorption were 1.5 decades off, mostly too high, which only just passes, but is no better than guessing one value for all. The 16 free-energy barriers to a first reaction on metals were 26% off, mostly too low, which misses (rev-vdW-DF2 was 26% off, mostly too low, and misses). The 14 free-energy barriers to a layer's decomposition on metals were 51% off, mostly too high, which misses, and is no better than guessing one value for all (rev-vdW-DF2 was 50% off, and misses). The worst was four times too high, in a perfect layer that left its fragments no free site, and 3 more layers gave no value. The 10 chances that a precursor reacts at a collision were 4.2 decades off, too high in 8, which misses, and is no better than guessing one value for all (rev-vdW-DF2 was 4.0 decades off, too high in 8, and misses). About half of those references are our estimates from the dose that saturates a face, whereas the calculation is for its best site. The 12 chances that H₂ or CH₄ reacts at a collision with a metal were 1.6 decades off, too high in 12, which passes (rev-vdW-DF2 was 1.0 decades off, too high in 10, and passes). The 43 full layers' densities were 27% off, which misses. On metals the outcome was right for 42 of 43 molecules that react on heating, and 18 of 27 that leave whole, which misses. Another 5 of its slowest cases hadn't ended. No rate was checked for a precursor of Mo, Ru or Hf, on a native oxide, or for any precursor on a layer. The SiO₂ slab isn't in its lowest form. The values here count from the slab as it was prepared, unless they say otherwise.", "definitions": "Energies are electronic ones, in eV, with no zero-point term. A binding energy, a top and a reaction energy count from the surface and the molecule apart, and are negative where they lie lower. A reaction's top is its highest saddle, or what stands in for one, and its products may lie higher still. Its barrier is that top above the whole molecule's bound state, as it's given. No barrier was searched between that state and the gas or a path's start, so the desorption barrier is taken as the binding's size. A reaction's values are those of the site where its path was followed, and its product may lie lower at another. A table of the fastest reaction's rates takes each method's own fastest at each temperature. But on a layer each reaction's way in from the gas was followed too, and gives the top where it's the harder step. A layer's loss counts from the intact layer, with any co-reactant apart. It's that of one of the better-held molecules, so a weaker one may go sooner, and the last ones later. A method that has no value for it is given r²SCAN+rVV10's in the fates. Those and the uptakes are a freshly dosed layer's, before any co-reactant. A star marks what is bound to the surface, and ·H a molecule or ligand that has taken up a hydrogen.", "rates": {"about": "Rates are by transition-state theory, from each named method's energies on r²SCAN+rVV10's structures, with a value for each temperature. The spread is the range of the methods' logarithms. rev-vdW-DF2 and optB88-vdW are close kin, so their agreement shows little. Gases are ideal, with their translation, rigid rotation, symmetry number and spin. Calculated vibrations are r²SCAN+rVV10's harmonic ones, of the whole molecule and of the surface's light atoms that it engages. A small imaginary one counts as real, and any under 50 cm⁻¹ is raised to that. Vibrations from the clean face are r²SCAN+rVV10's harmonic ones for the same sort of state without the inhibitor, so they leave out any entropy that crowding takes. Estimated vibrations come from a rule of ours, which turns a gas's rigid motions into soft vibrations and is fitted to calculated ones, so their prefactors are only typical ones. On 919 calculated states, most of them outside that fit, it misses the free energy's thermal part by 12% on average (about 13-fold in a rate at 280 °C), and by far more with bulky ligands, so it's shifted to match a like calculated state where there is one. Every site is taken to cover 0.2 nm², to match the calculated one, to ignore its neighbours and to trap each molecule that strikes it while it's empty. Desorption follows from that by detailed balance. “At once” marks a constant over kT/h, about 10¹³ s⁻¹, where this theory fails and no spread is given. A reaction's rate is how fast an unreacted site is converted for good, if that were its only reaction. A product can fall back until its by-product leaves, or until a further step uses it up, which is assumed to take a second. Only the time that a site spends unreacted is counted, so a rate can exceed that step's. A layer's group that leaves as a molecule counts as lost only once it's in the gas. An H atom that splits off an arriving molecule on a metal is assumed not to return. The rate includes the wait for a molecule, so it can't exceed the collisions, and methods that all reach that limit may still differ on the barrier. Tunnelling, other conformers and a weakly bound molecule's free gliding are left out, so the spread isn't the whole error. These are single steps on an ideal face, and not rates of growth.", "celsius": [250, 400, 550], "pressures_Pa": {"precursor": 10, "inhibitor": 100, "co-reactant": 100}}, "surfaces": {"W(110)": {"is": "bare W(110)", "work_function_eV": {"r²SCAN+rVV10": 4.99}}, "SiO₂": {"is": "amorphous SiO₂ with 4.1 OH per nm²", "note": "This is one patch of 1.5 nm² of one glass, whose sites differ from each other and from other patches'. It has strained small rings, and hollows about 5 Å deep.", "slab's_band_edges_from_the_vacuum_eV": {"r²SCAN+rVV10": {"highest_filled": -8.15, "lowest_empty": -1.93}, "HSE06-D3(BJ)": {"highest_filled": -9.09, "lowest_empty": -1.75}}}}, "precursor_on_the_clean_surfaces": {"W(110)": {"cell": "1.13 nm², 64 atoms before the gas, 3×3 k-points and 570 eV", "doubts": ["Some of these results are doubtful; see the notes after them."], "whole_molecule": {"held_by": "3 bonds between its F and the face's W and 3 bonds between its W and the face's W", "shortest_distances_Å": {"its F to the face's W": 2.09, "its W to the face's W": 2.84}, "its_most_stretched_bond": "W–F, by 12%", "bader_charge_of_the_bound_molecule_e": -1.28, "binding_energy_eV": {"r²SCAN+rVV10": -2.19, "rev-vdW-DF2": -1.66, "optB88-vdW": -1.75, "spread": "0.53 eV (24%)"}, "vibrations": "calculated", "desorption": {"log10_prefactor_per_second_at_400_C": 16.7, "log10_rate_constant_per_second": {"r²SCAN+rVV10": [-3.2, 1.3, 4.1], "rev-vdW-DF2": [2.0, 5.3, 7.4], "optB88-vdW": [1.1, 4.6, 6.8], "spread": [5.2, 4.0, 3.3]}}}, "fastest_reaction_by_r²SCAN+rVV10_at_400_C": {"equation": "WF₆ → WF₅* + F* (one of its paths)", "sort": "scission of its W–F bond", "lengths_at_its_top_Å": {"W–F, parting": 2.1}, "bader_charge_of_the_gas's_atoms_at_its_end_e": -2.07, "vibrations": "calculated", "log10_prefactor_per_second_at_400_C": 12.3}, "other_reactions": [{"equation": "WF₆ → WF₅* + F* (one of its paths)", "notes_on_the_results": {"doubts": ["At 400 °C its product mostly falls back."]}}], "notes_on_the_results": {"doubts": ["The search for poses also met a reacted state (WF₆ → WF₄* + F* + F*) at about -4.1 eV in r²SCAN+rVV10, below the bound molecule and every product on the surface that is given. No path to it is given, so the molecule may be held more firmly than these values and rates suggest."]}}, "SiO₂": {"cell": "1.45 nm², 101 atoms before the gas, 1×1 k-points and 570 eV", "whole_molecule": {"held_by": "1 hydrogen bond between its F and the face's H", "shortest_distances_Å": {"its F to the face's H": 2.2}, "bader_charge_of_the_bound_molecule_e": -0.03, "binding_energy_eV": {"r²SCAN+rVV10": -0.57, "rev-vdW-DF2": -0.43, "optB88-vdW": -0.65, "HSE06-D3(BJ)": -0.63, "ωB97M-V": -0.55, "spread": "0.22 eV (39%)"}, "vibrations": "calculated", "desorption": {"log10_prefactor_per_second_at_400_C": 15.4, "log10_rate_constant_per_second": {"r²SCAN+rVV10": [11.3, 12.2, 12.8], "rev-vdW-DF2": [12.6, "at once", "at once"], "optB88-vdW": [10.4, 11.6, 12.2], "HSE06-D3(BJ)": [10.6, 11.7, 12.4], "ωB97M-V": [11.5, 12.4, 12.9], "spread": [2.2, null, null]}}}, "fastest_reaction_by_r²SCAN+rVV10_at_400_C": {"equation": "O–H* + WF₆ → O–WF₅* + HF", "sort": "exchange of its F with the face's O–H", "lengths_at_its_top_Å": {"O–H, parting": 1.03, "H–F, forming": 1.39, "W–O, forming": 2.04}, "reaction_energy_with_the_by_product_in_the_gas_eV": {"r²SCAN+rVV10": 0.13, "rev-vdW-DF2": 0.19, "optB88-vdW": 0.09, "HSE06-D3(BJ)": 0.04, "ωB97M-V": 0.08, "spread": "0.15 eV (115%)"}, "the_same_with_the_product_settled_to_a_lower_form_which_the_rates_do_not_use_eV": {"r²SCAN+rVV10": 0.02, "rev-vdW-DF2": 0.12, "optB88-vdW": 0.0, "HSE06-D3(BJ)": -0.03, "ωB97M-V": -0.05, "spread": "0.17 eV"}, "desorption_barrier_of_the_by_product_eV": {"r²SCAN+rVV10": 0.49, "rev-vdW-DF2": 0.43, "optB88-vdW": 0.45, "HSE06-D3(BJ)": 0.42, "ωB97M-V": 0.4, "spread": "0.09 eV (18%)"}, "vibrations": "calculated", "log10_prefactor_per_second_at_400_C": 10.5}, "other_reactions": [{"equation": "WF₆ → WF₅* + F*, opening one of the face's Si–O bonds", "notes_on_the_results": {"doubts": ["At 400 °C its product mostly falls back."]}}]}}, "inhibitor_on_the_clean_surfaces": {"W(110)": {"cell": "1.13 nm², 64 atoms before the gas, 3×3 k-points and 510 eV", "whole_molecule": {"held_by": "10 bonds between its C and the face's W and 1 bond between its N and the face's W", "shortest_distances_Å": {"its C to the face's W": 2.19, "its N to the face's W": 2.28}, "its_most_stretched_bond": "C–C, by 6%", "bader_charge_of_the_bound_molecule_e": -1.12, "binding_energy_eV": {"r²SCAN+rVV10": -3.68, "rev-vdW-DF2": -3.2, "optB88-vdW": -2.91, "spread": "0.77 eV (21%)"}, "vibrations": "calculated", "desorption": {"log10_prefactor_per_second_at_400_C": 19.1, "log10_rate_constant_per_second": {"r²SCAN+rVV10": [-16.1, -8.2, -3.3], "rev-vdW-DF2": [-11.5, -4.6, -0.3], "optB88-vdW": [-8.7, -2.4, 1.5], "spread": [7.4, 5.8, 4.8]}}}, "fastest_reaction_by_r²SCAN+rVV10_at_400_C": {"equation": "aniline → NHPh* + H*, by N–H scission", "doubts": ["Some of these results are doubtful; see the notes after them."], "sort": "scission of its N–H bond", "lengths_at_its_top_Å": {"N–H, parting": 1.38}, "bader_charge_of_the_gas's_atoms_at_its_end_e": -1.82, "reaction_energy_eV": {"r²SCAN+rVV10": -3.94, "rev-vdW-DF2": -3.4, "optB88-vdW": -3.14, "spread": "0.80 eV (20%)"}, "vibrations": "calculated", "log10_prefactor_per_second_at_400_C": 13.6, "notes_on_the_results": {"doubts": ["By r²SCAN+rVV10 at 400 °C its H could return within a second, so its rate holds only if that H is carried off.", "Its reaction energy is that of a lower form of the product, to which no way was calculated."]}}, "other_reactions": [{"equation": "aniline → C₆H₆N* + H*, by C–H scission", "r²SCAN+rVV10": {"reaction_energy_eV": -3.82}}]}, "SiO₂": {"cell": "1.45 nm², 101 atoms before the gas, 1×1 k-points and 540 eV", "whole_molecule": {"held_by": "1 hydrogen bond between its N and the face's H", "shortest_distances_Å": {"its N to the face's H": 1.73}, "bader_charge_of_the_bound_molecule_e": 0.11, "binding_energy_eV": {"r²SCAN+rVV10": -1.13, "rev-vdW-DF2": -1.03, "optB88-vdW": -1.3, "HSE06-D3(BJ)": -1.16, "ωB97M-V": -1.17, "spread": "0.27 eV (24%)"}, "vibrations": "calculated", "desorption": {"log10_prefactor_per_second_at_400_C": 17.1, "log10_rate_constant_per_second": {"r²SCAN+rVV10": [7.5, 9.6, 11.0], "rev-vdW-DF2": [8.5, 10.4, 11.6], "optB88-vdW": [5.8, 8.4, 9.9], "HSE06-D3(BJ)": [7.2, 9.4, 10.8], "ωB97M-V": [7.1, 9.4, 10.8], "spread": [2.7, 2.0, 1.7]}}}, "fastest_reaction_by_r²SCAN+rVV10_at_400_C": {"equation": "OH* + aniline → NHPh* + H₂O", "doubts": ["Some of these results are doubtful; see the notes after them."], "sort": "condensation of its N–H with the face's O–H group", "lengths_at_its_top_Å": {"N–H, parting": 1.34, "O–H, parting": 1.34, "Si–N, forming": 1.85, "H–O, forming": 1.18}, "desorption_barrier_of_the_by_product_eV": {"r²SCAN+rVV10": 0.5, "rev-vdW-DF2": 0.38, "optB88-vdW": 0.46, "HSE06-D3(BJ)": 0.39, "ωB97M-V": 0.47, "spread": "0.12 eV (24%)"}, "vibrations": "calculated", "log10_prefactor_per_second_at_400_C": 11.8, "notes_on_the_results": {"doubts": ["An approximate top stands in for its transition state, so its rate is rough.", "Its top is a saddle that a separate search of ours found, and wasn't converged again here."]}}, "other_reactions": [{"equation": "aniline → NHPh* + H*, by N–H scission, opening one of the face's Si–O bonds", "r²SCAN+rVV10": {"reaction_energy_eV": -0.46}, "notes_on_the_results": {"doubts": ["At 400 °C its product mostly falls back."]}}]}}, "inhibitor_layers": {"W(110)": {"form": "a layer of C₆H₆N from aniline, held by N–W and C–W bonds (aniline → C₆H₆N* + ½ H₂)", "molecules_in_the_cell": 4, "molecules_per_nm2": 2.7, "height_Å": 3.5, "bonds_to_the_face": {"N–W": {"for_each_molecule": 2.0, "mean_Å": 2.21}, "C–W": {"for_each_molecule": 6.0, "mean_Å": 2.4}}, "share_of_the_face_hidden_from_above": 0.9, "widest_opening_from_above_Å": 1.9, "widest_opening_with_one_missing_Å": 4.2, "energy_of_adding_the_first_eV": {"r²SCAN+rVV10": -3.16, "rev-vdW-DF2": -2.84, "optB88-vdW": -2.62, "spread": "0.54 eV (17%)"}, "loss_by_H₂": {"equation": "C₆H₆N* + H₂ → aniline + H*", "doubts": ["Some of these results are doubtful; see the notes after them."], "note": "In r²SCAN+rVV10 its top is crossed far faster than this, and the rate is set by the escape of what leaves.", "reaction_energy_with_the_by_product_in_the_gas_eV": {"rev-vdW-DF2": 1.9, "optB88-vdW": 1.74}, "vibrations": "calculated", "notes_on_the_results": {"doubts": ["Its path passes through a minimum at -1.43 eV in r²SCAN+rVV10, and its rate includes the wait there, with another state's vibrations standing in for that minimum's.", "The layer is crowded, in that its weakest molecule gains 1.6 eV less than a lone one in r²SCAN+rVV10. Any one molecule's loss can relieve that, so a fast loss may only thin the layer."]}}}, "SiO₂": {"form": "a layer of C₆H₆N from aniline, held by N–Si bonds, in place of some of the face's OH (aniline + OH* → C₆H₆N* + H₂O)", "molecules_in_the_cell": 5, "molecules_per_nm2": 3.4, "height_Å": 3.9, "bonds_to_the_face": {"N–Si": {"mean_Å": 1.7}}, "hydrogen_bonds": {"the face's O–H to its N": {"for_each_molecule": 0.2, "mean_Å": 1.78}, "its N–H to the face's O": {"for_each_molecule": 0.2, "mean_Å": 2.17}}, "share_of_the_face_hidden_from_above": 0.81, "widest_opening_from_above_Å": 3.2, "widest_opening_with_one_missing_Å": 4.3, "energy_of_adding_the_first_eV": {"r²SCAN+rVV10": 0.11, "rev-vdW-DF2": 0.12, "optB88-vdW": -0.07, "HSE06-D3(BJ)": -0.05, "ωB97M-V": 0.0, "spread": "0.19 eV (173%)"}, "notes_on_the_results": {"doubts": ["By r²SCAN+rVV10 this form wouldn't be taken up in 100 s at 100 Pa and then stay for a second, between 100 and 300 °C, so the layer may not form.", "At 200 °C, with the inhibitor at 100 Pa and what it gives off at 0.1 Pa, this layer's free energy is about 0.4 eV a cell above that of a layer of 1 molecule, by r²SCAN+rVV10 and a lone molecule's thermal terms. So it would fill only with more of the inhibitor, or less of that gas."]}}}, "precursor_on_a_full_layer": {"W(110)": {"cell": "1.48 nm², with 136 atoms in the slab and its layer, 2×2 k-points and a cutoff of 570 eV", "doubts": ["Some of these results are doubtful; see the notes after them."], "not_searched": ["The clean face's reaction WF₆ → WF₅* + F* wasn't searched here."], "whole_molecule": {"held_by": "the charge that it has traded with the surface, with hydrogen bonding of its F to an inhibitor's H", "shortest_distances_Å": {"its F to an inhibitor's H": 2.18}, "height_of_its_W_above_the_undisturbed_layer's_highest_heavy_atom_Å": 0.8, "bader_charge_of_the_bound_molecule_e": -0.7, "binding_energy_eV": {"r²SCAN+rVV10": -1.2, "rev-vdW-DF2": -0.99, "optB88-vdW": -1.21, "spread": "0.22 eV (18%)"}, "vibrations": "estimated", "desorption": {"log10_prefactor_per_second_at_400_C": 15.5, "log10_rate_constant_per_second": {"r²SCAN+rVV10": [5.3, 7.6, 9.0], "rev-vdW-DF2": [7.3, 9.2, 10.3], "optB88-vdW": [5.2, 7.5, 9.0], "spread": [2.1, 1.7, 1.3]}}}, "notes_on_the_results": {"doubts": ["The bound precursor is partly or wholly an ion, with no bond to the face or the layer. Such ions repel, so this binding holds only for about one to a cell, and doesn't show that they would fill the sites. No hybrid checked that transfer of charge, which semilocal functionals tend to overstate."]}}, "SiO₂": "It wasn't calculated, since this layer isn't shown to stay at any of these temperatures, by any of the methods."}, "precursor_on_a_layer_with_one_molecule_missing": {"W(110)": {"cell": "1.48 nm², with 123 atoms in the slab and its layer, 2×2 k-points and a cutoff of 570 eV", "not_searched": ["No further reaction was searched, since in the learned potential the precursor reacts freely with the face itself."], "whole_molecule": {"held_by": "bonding of its F to the face's W, bonding of its W to the face's W and hydrogen bonding of its F to an inhibitor's H", "shortest_distances_Å": {"its F to the face's W": 2.06}, "height_of_its_W_above_the_undisturbed_layer's_highest_heavy_atom_Å": 0.1, "bader_charge_of_the_bound_molecule_e": -1.9, "binding_energy_eV": {"r²SCAN+rVV10": -3.43, "rev-vdW-DF2": -2.88, "optB88-vdW": -3.04, "spread": "0.55 eV (16%)"}, "vibrations": "estimated", "desorption": {"log10_prefactor_per_second_at_400_C": 17.7, "log10_rate_constant_per_second": {"r²SCAN+rVV10": [-14.7, -7.5, -2.9], "rev-vdW-DF2": [-9.3, -3.3, 0.5], "optB88-vdW": [-11.0, -4.6, -0.5], "spread": [5.4, 4.2, 3.4]}}}, "fastest_reaction_by_r²SCAN+rVV10_at_400_C": {"equation": "WF₆ → WF₅* + F*", "doubts": ["Some of these results are doubtful; see the notes after them."], "sort": "scission of its W–F bond", "lengths_at_its_top_Å": {"W–F, parting": 2.47}, "reaction_energy_eV": {"r²SCAN+rVV10": -3.46, "rev-vdW-DF2": -2.87, "optB88-vdW": -3.04, "spread": "0.59 eV (17%)"}, "vibrations": "from the clean face and estimated", "log10_prefactor_per_second_at_400_C": 13.3, "notes_on_the_results": {"doubts": ["By r²SCAN+rVV10 at 400 °C its product mostly falls back, so its rate rests on the assumed further step, and would be higher if that is quicker, as when its parts move apart on the metal or one of them desorbs."]}}}, "SiO₂": "It wasn't calculated, since this layer isn't shown to stay at any of these temperatures, by any of the methods."}, "comparison": {"about": "These are calculated steps on ideal slabs, and no forecast of whether or where a film grows, even where the methods agree. A rule that we built on such steps called 22 of 50 published cases of selective deposition rightly (44%), where always saying “no selectivity” gets 25. What follows comes from the same states as the rates above. The precursor's uptake is how often an empty site gains it for at least a second. Where the bound molecule stays that long, every collision is assumed to count, less any that a calculated saddle before that state turns back. Otherwise it's the collisions times the chance of its likeliest reaction that leaves its central atom there. It has a range where a product can fall back or carry that atom off, or where the whole molecule, if it ignored its neighbours, would fill most sites but leaves within a second, as the further step that uses that state up takes a second or no time. Where r²SCAN+rVV10 has a by-product leave within that second, its calculated exit is the further step, and gives no range. By our own criterion the inhibitor stays where a lone molecule takes the layer's form within 100 s at 100 Pa, and then can't return to the gas within a second. A form that loses an H to a metal, or an acidic one to a bare metallic nitride's N or a metal's adsorbed O (whose hop to the metal is assumed), stays instead unless it's over 0.2 eV uphill in free energy, with that H adsorbed or gone as H₂ at 0.1 Pa, and always where we lack the H's energy. The layer is then taken to be complete, unless heat removes one of its molecules, or takes one over the top of a scission on a metal (other than a β hydrogen's), within a second, which may only thin it, and the precursor then has no rate. Nor has it where a form that wouldn't last crosses such a top, or loses one of two fragments other than H, sooner than it returns to the gas. Otherwise, where no form stays the surface is taken to be clean, though a few molecules may still break there, and where only another form does, whose layer wasn't calculated, the precursor has no rate. A layer is full by our own cut-off on what a further molecule gains, and a missing molecule's site is as it was before the inhibitor came. Further bonds, cross-links and reactions of a molecule's leftover ligands are left out, and only a few sorts of loss were searched. A form that has given off a by-product is assumed not to return, though on a hydroxylated oxide it might, by taking a neighbouring OH's proton.", "the_inhibitor's_fate": {"W(110)": {"note": "These leave out its decomposition, which has no calculated rate.", "r²SCAN+rVV10": ["stays unless it decomposes", "stays unless it decomposes", "stays unless it decomposes"], "rev-vdW-DF2": ["stays unless it decomposes", "stays unless it decomposes", "stays unless it decomposes"], "optB88-vdW": ["stays unless it decomposes", "stays unless it decomposes", "stays unless it decomposes"]}, "SiO₂": {"r²SCAN+rVV10": ["reacts too slowly to stay", "reacts too slowly to stay", "reacts too slowly to stay"], "rev-vdW-DF2": ["reacts too slowly to stay", "reacts too slowly to stay", "reacts too slowly to stay"], "optB88-vdW": ["reacts too slowly to stay", "reacts too slowly to stay", "reacts too slowly to stay"], "HSE06-D3(BJ)": ["reacts too slowly to stay", "reacts too slowly to stay", "reacts too slowly to stay"], "ωB97M-V": ["reacts too slowly to stay", "reacts too slowly to stay", "reacts too slowly to stay"]}}, "log10_of_the_precursor's_uptake_on_W(110)_over_that_on_SiO₂": {"without the inhibitor": {"r²SCAN+rVV10": [4.8, 4.9, 4.8], "rev-vdW-DF2": [7.2, 6.7, 6.3], "optB88-vdW": [6.3, 6.0, 5.8], "spread": [2.4, 1.8, 1.5]}}, "at_400_C": {"the inhibitor": "By r²SCAN+rVV10, on W(110) the inhibitor stays unless it decomposes, and on SiO₂ it reacts too slowly to stay. On W(110) no rate is given for the layer's loss by heat. On SiO₂ the inhibitor would react in about 10^3.9 s, so a longer dose or a slightly lower barrier would leave some of it. On SiO₂ the inhibitor's own barrier is rough, as its top is no saddle. The film's own surface is like W(110), so in this model further doses of the inhibitor would fare on the film as they do there.", "without the inhibitor": "By r²SCAN+rVV10, on W(110) the precursor is taken up by reacting (WF₆ → WF₅* + F* (one of its paths)), at about 10^4 s⁻¹. On SiO₂ the precursor is taken up by reacting (O–H* + WF₆ → O–WF₅* + HF), at about 10^-1 s⁻¹. Its calculated uptake is at least tenfold faster on W(110) by all 3 methods."}}, "run_times": {"about": "Measured hours of all the calculations that this pair draws on, most of which other records share. A card is a GPU.", "programs": ["dft", "dft", "PET-MAD-S 1.6.0", "simple-dftd3 1.7"], "r²SCAN+rVV10": {"core_hours": 1809.31}, "rev-vdW-DF2": {"core_hours": 142.06}, "optB88-vdW": {"core_hours": 202.2}, "HSE06-D3(BJ)": {"core_hours": 10.45, "card_hours": 0.11}, "ωB97M-V": {"core_hours": 20.1, "card_hours": 0.19}, "searches, and other runs": {"core_hours": 447.7, "card_hours": 0.23}}}